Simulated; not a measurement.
{"formula": "Mg2CuIn3", "space_group": "Cmcm", "property": "Bader charges", "method": {"name": "r²SCAN, with Bader's analysis of the density", "program": "our DFT code", "known_error": "In our tests on over 100 crystals, our DFT code's and VASP's mean charges of an element differed by 0.01 e in the median, and by about 0.3 e at most, in perchlorates, where our DFT code's match a calculation with all the electrons."}, "notes": ["Sites are numbered by element in the order of the structure's list, and are given only where an element's atoms differ by 0.05 e or more.", "A Bader charge is not an oxidation state: in a salt it's usually smaller, and in an alloy it also counts how the atoms share the space.", "Our own script averages the atoms' charges, and gives any maximum of the density on a bond between two like atoms of a non-metal or metalloid to those atoms.", "Electrons between the atoms, as in an electride, count as an atom's unless the density has a maximum there."], "values": {"mean_charges_e": {"Mg": 1.52, "Cu": -0.88, "In": -0.72}, "charges_of_unlike_sites_e": {"In1": -0.65, "In2": -0.75}, "mean_basin_volumes_Å3": {"Mg": 7.1, "Cu": 22.0, "In": 30.4}}, "structure": {"cell": {"a": 14.113, "b": 5.709, "c": 6.334}, "sites": [["Mg", "8e", 0.1441, 0, 0], ["Cu", "4c", 0, 0.22, 0.25], ["In", "4c", 0, 0.733, 0.25], ["In", "8g", 0.1722, 0.4591, 0.25]], "relaxed_in": "r²SCAN", "starting_structure": "a calculated one from the Alexandria database"}, "ground_state": {"method": "r²SCAN", "program": "our DFT code", "energy_above_hull_meV_per_atom": 71, "magnetic_order": "none"}, "run_times": {"this_property": ["Our DFT code, r²SCAN single point with Bader charges (12 atoms, 420 k-points): 16 s on 16 vCPUs (AMD EPYC)."]}}